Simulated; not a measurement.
{"formula": "Gd2YMg3AgAu2", "space_group": "Amm2", "property": "electric field gradients and quadrupole couplings", "method": {"name": "r²SCAN", "program": "dft", "known_error": "These runs use the DFT code's usual PAW data, as the ground state did."}, "notes": ["The gradients are for atoms at rest. Vzz is the tensor's principal value of largest size. A coupling is the size of eQVzz/h, for the isotope's tabulated quadrupole moment Q (Stone, IAEA, INDC(NDS)-0833, 2021). A site's number counts its element's sites in the structure's order.", "Spin–orbit coupling is left out, which can move the gradients at and beside Gd and Au. In our tests it moved some heavy elements' by next to nothing, and Bi's in Bi₂Se₃ by over half.", "The gradient at Gd is less sure than the known error says: in our tests on three metals, Gd's was 0.4 to 1.6 times the measured one.", "The gradients are those of the magnetic state, whose order, uneven filling of the orbitals or slight distortion can give a site a gradient or an asymmetry that the structure's symmetry forbids. Where it makes a site's atoms differ, the largest is given. An NQR line leaves out the hyperfine field of that order, which would split it.", "The remaining notes are on the crystal's structure and ground state.", "r²SCAN can choose the wrong magnetic order in a metal."], "caution": "Some of these results are doubtful; see the notes after them.", "structure": {"cell": {"a": 4.074, "b": 13.284, "c": 7.709}, "sites": [["Gd", "4d", 0, 0.2082, 0], ["Y", "2a", 0, 0, 0.3765], ["Mg", "2b", 0.5, 0, 0.04], ["Mg", "4e", 0.5, 0.1228, 0.6678], ["Ag", "2a", 0, 0, 0.7923], ["Au", "4e", 0.5, 0.1659, 0.293]], "relaxed_in": "r²SCAN", "starting_structure": "a calculated one from the Open Quantum Materials Database"}, "values": {"sites": {"Gd": {"Vzz_1e21_V_per_m2": 6.73, "asymmetry": 0.34, "isotope": "155Gd", "quadrupole_coupling_size_MHz": 207, "highest_NQR_line_MHz": 105}, "Y": {"Vzz_1e21_V_per_m2": 3.2, "asymmetry": 0.08}, "Mg1": {"Vzz_1e21_V_per_m2": -0.26, "asymmetry": 0.21, "isotope": "25Mg", "quadrupole_coupling_size_MHz": 1.24, "highest_NQR_line_MHz": 0.368}, "Mg2": {"Vzz_1e21_V_per_m2": 0.23, "asymmetry": 0.28, "isotope": "25Mg", "quadrupole_coupling_size_MHz": 1.13, "highest_NQR_line_MHz": 0.333}, "Ag": {"Vzz_1e21_V_per_m2": 2.52, "asymmetry": 0.93}, "Au": {"Vzz_1e21_V_per_m2": 20.3, "asymmetry": 0.07, "Vzz_axis": "along a", "isotope": "197Au", "quadrupole_coupling_size_MHz": 269, "highest_NQR_line_MHz": 135}}}, "ground_state": {"method": "r²SCAN", "program": "dft", "energy_above_hull_meV_per_atom": 0, "magnetic_order": "antiferromagnetic"}, "notes_on_the_results": {"notes": ["By Löwdin's projections in the DFT code, Au's d orbitals hold 9.61 electrons, and dxy + dx²−y² − (dxz + dyz)/2 − dz² is +0.02, with z along the axis of Vzz. These counts move charge from anions to cations, so they compare only between sites with like neighbours, and to about 0.03 electron. A positive imbalance makes Vzz more positive, but uneven p orbitals, which aren't counted, often outweigh it.", "The gradient at Au is less sure than the known error says. Those of linear gold(I) were 11 to 38% too small, and those of square-planar gold(III) up to 1.9 mm/s off, most of all where the measured one is near zero.", "At Gd, Y, Mg1, Mg2 and Ag, a coarser mesh of k-points may change the gradient by up to a quarter, or by 0.04 × 10²¹ V/m² where it is small.", "Where the asymmetry is near 1, Vzz's sign and axis say little."]}, "run_times": {"this_property": ["r²SCAN single point with electric field gradients (18 atoms, 480 k-points, spin-polarised): 8.7 min on 16 vCPUs (Intel Xeon).", "r²SCAN single point with electric field gradients on a coarser k-mesh as a check (18 atoms, 240 k-points, spin-polarised): 3.8 min on 16 vCPUs (Intel Xeon).", "r²SCAN single point (18 atoms, 240 k-points, spin-polarised): 4.0 min on 16 vCPUs (Intel Xeon).", "Together these used 4.4 vCPU-hours."]}}